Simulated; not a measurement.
{"material": "amorphous Nd₀.₇Al₀.₃O₁.₀₉N₀.₂₇ on InGaSb₂", "family": "amorphous insulators on silicon, germanium and other cubic channels", "design": {"channel": "InGaSb2", "host": "Nd", "guest": "Al", "share": 0.3, "nitrogen": 0.2}, "what": "one periodic stack of amorphous Nd₀.₇Al₀.₃O₁.₀₉N₀.₂₇ and InGaSb₂(001), with two interfaces", "formula": "Al21Ga24In24Nd49N22O84Sb40", "method": "A stack is periodic, with two abrupt interfaces on InGaSb₂(001), and has no native oxide, interlayer, hydrogen or fixed charge. Both of the channel's faces end in Ga and In. The insulator has just enough extra anions to take the electrons of the faces' cut bonds. The channel is an unstrained, ordered cell of eight atoms, and not a random alloy. The insulator was melted and quenched between the faces by the learned potential PET-MAD, with every mass set to 25 u, under restraints that keep the channel whole, its back bonds free of anions, the anions apart and the film unpolarised. Then r²SCAN relaxed it for up to about eight steps at one k-point, with the channel's inner planes held, and lined up the two sides by the potentials at their atoms. The insulator's edges are medians over 6 cells of the glass alone, which PET-MAD quenched and r²SCAN relaxed. They are from PBE0 with 1/ε∞ of exact exchange, in one snapshot of PET-MAD's zero-point and 300 K vibrations. The channel's edges are HSE06's at r²SCAN's lattice, with the valence edge raised as spin–orbit coupling raises r²SCAN's. The code is our DFT code, but for the channel's lattice and spin–orbit shift and the glass's ε∞, which are VASP's.", "check_against_measurements": {"summary": "This method failed its check, against internal photoemission from one group on 12 channels and photoemission from seven groups on silicon. Between channels, a change in the insulator's conduction edge over the channel's valence edge was 0.68 eV off (root mean square), where 0.5 was allowed and predicting no change gives 0.70. A change of insulator was 0.69 eV off for electrons, against 0.64, and 0.87 for holes, against 0.92. Without silica, both were about twice as far off as predicting no change. Against internal photoemission, the conduction edges of insulators other than silica lay 0.5 eV too low on silicon, on average, and 0.5 eV too high on germanium. Barriers for holes were 0.7 eV too high on average, and Al₂O₃'s and HfO₂'s on silicon 0.9 to 2.3 eV too high. Nine of the alloy channels weren't compared, SiGe among them. The channel's gap, which the barrier for electrons subtracts, is unchecked, as are the density, the permittivity and the bonds.", "properties": {}}, "known_limit": "Where our DFT code holds a lanthanide's 4f shell in the core, it uses pslibrary's PAW files with an added f projector. That projector was set by agreement with VASP, so a repeat in VASP isn't wholly independent.", "caveats": ["The potential feels no long-range field, and it sets where the ions near the interface end up, and so the interface's dipole. Melting eight pairs again in r²SCAN moved their mean barriers by up to 0.7 eV, and the standard errors leave that out.", "A stack has a gap if r²SCAN gives it over 0.3 eV at its one k-point. The others are averaged in, and the mean is unsound if they are the majority.", "The learned potential treated Nd as La. DFT has Nd with its 4f shell in the core, so the edges leave out any 4f levels.", "By our own rule, a cell is partly crystallised if its cations' strongest Bragg peak is over half a perfect crystal's. Glassy ones have 0.15 to 0.4 of it, and some lie between.", "The hybrid's gaps of these glasses can miss those of real films by about 2 eV either way. Silica's is 9.9 eV against a measured 8.9 (Afanas'ev and Stesmans, 2000)."], "caution": "Some of these results are doubtful; see the notes after them.", "this_stack": {"electron_barrier_ev": 2.194, "hole_barrier_ev": 1.648, "r2scan_gap_at_one_k_point_ev": 0.962}, "mean_of_all_stacks": {"electron_barrier_ev": 2.361, "hole_barrier_ev": 1.483, "percent_with_a_gap": 70.0}, "partly_crystallised": false, "strongest_bragg_peak_of_the_cations": 0.191, "mean_atom_of_the_channel_faces": {"bonds_to_insulator_anions": 2.062, "bonds_to_insulator_cations": 0.125, "bonds_along_the_face": 0.0, "share_with_under_four_bonds": 0.062}, "largest_force_left_ev_angstrom": 0.237, "quench_ps": 13.8, "structure_from_learned_potential": {"lattice_angstrom": [[12.697, 0.0, 0.0], [0.0, 12.697, 0.0], [0.0, 0.0, 34.996]], "sites_fractional": [["Ga", 0.0568, 0.0403, 0.4544], ["In", 0.241, 0.2928, 0.4586], ["Ga", 0.0132, 0.5632, 0.457], ["In", 0.2181, 0.7455, 0.4476], ["Ga", 0.5343, 0.0371, 0.4637], ["In", 0.7307, 0.2448, 0.446], ["Ga", 0.4512, 0.4512, 0.4374], ["In", 0.7321, 0.7531, 0.4574], ["Sb", 0.0966, 0.3958, 0.4112], ["Sb", 0.3825, 0.142, 0.4151], ["Sb", 0.1173, 0.8915, 0.4027], ["Sb", 0.3812, 0.6312, 0.4077], ["Sb", 0.6156, 0.3806, 0.4005], ["Sb", 0.8945, 0.1271, 0.4113], ["Sb", 0.6117, 0.8894, 0.412], ["Sb", 0.8788, 0.6474, 0.4088], ["Ga", 0.0018, 0.2538, 0.3637], ["In", 0.2662, 0.0149, 0.3633], ["Ga", 0.0017, 0.7561, 0.3609], ["In", 0.2462, 0.4994, 0.3635], ["Ga", 0.4939, 0.2445, 0.362], ["In", 0.7542, 0.0015, 0.3648], ["Ga", 0.5051, 0.7547, 0.3633], ["In", 0.7606, 0.5109, 0.3616], ["Sb", 0.1164, 0.125, 0.3175], ["Sb", 0.3836, 0.375, 0.3175], ["Sb", 0.1164, 0.625, 0.3175], ["Sb", 0.3836, 0.875, 0.3175], ["Sb", 0.6164, 0.125, 0.3175], ["Sb", 0.8836, 0.375, 0.3175], ["Sb", 0.6164, 0.625, 0.3175], ["Sb", 0.8836, 0.875, 0.3175], ["Ga", 0.0, 0.0, 0.2721], ["In", 0.25, 0.25, 0.2721], ["Ga", 0.0, 0.5, 0.2721], ["In", 0.25, 0.75, 0.2721], ["Ga", 0.5, 0.0, 0.2721], ["In", 0.75, 0.25, 0.2721], ["Ga", 0.5, 0.5, 0.2721], ["In", 0.75, 0.75, 0.2721], ["Sb", 0.1164, 0.375, 0.2268], ["Sb", 0.3836, 0.125, 0.2268], ["Sb", 0.1164, 0.875, 0.2268], ["Sb", 0.3836, 0.625, 0.2268], ["Sb", 0.6164, 0.375, 0.2268], ["Sb", 0.8836, 0.125, 0.2268], ["Sb", 0.6164, 0.875, 0.2268], ["Sb", 0.8836, 0.625, 0.2268], ["Ga", 0.0, 0.25, 0.1814], ["In", 0.25, 0.0, 0.1814], ["Ga", 0.0, 0.75, 0.1814], ["In", 0.25, 0.5, 0.1814], ["Ga", 0.5, 0.25, 0.1814], ["In", 0.75, 0.0, 0.1814], ["Ga", 0.5, 0.75, 0.1814], ["In", 0.75, 0.5, 0.1814], ["Sb", 0.1164, 0.125, 0.1361], ["Sb", 0.3836, 0.375, 0.1361], ["Sb", 0.1164, 0.625, 0.1361], ["Sb", 0.3836, 0.875, 0.1361], ["Sb", 0.6164, 0.125, 0.1361], ["Sb", 0.8836, 0.375, 0.1361], ["Sb", 0.6164, 0.625, 0.1361], ["Sb", 0.8836, 0.875, 0.1361], ["Ga", 0.9994, 0.0005, 0.0896], ["In", 0.2585, 0.2427, 0.0894], ["Ga", 0.0015, 0.4946, 0.0916], ["In", 0.2522, 0.7541, 0.0903], ["Ga", 0.4986, 0.9983, 0.091], ["In", 0.7592, 0.2391, 0.0886], ["Ga", 0.5055, 0.4937, 0.094], ["In", 0.7599, 0.7442, 0.0907], ["Sb", 0.096, 0.347, 0.0468], ["Sb", 0.3829, 0.1119, 0.0412], ["Sb", 0.1316, 0.8906, 0.0399], ["Sb", 0.3952, 0.6231, 0.0502], ["Sb", 0.6092, 0.3661, 0.0478], ["Sb", 0.9007, 0.1246, 0.0409], ["Sb", 0.6302, 0.8791, 0.0487], ["Sb", 0.9038, 0.6252, 0.0435], ["Ga", 0.1033, 0.3081, 0.9699], ["In", 0.2074, 0.0551, 0.9871], ["Ga", 0.0531, 0.7301, 0.0018], ["In", 0.2316, 0.5005, 0.02], ["Ga", 0.5398, 0.1962, 0.9999], ["In", 0.7442, 0.0114, 0.9985], ["Ga", 0.5468, 0.723, 0.0104], ["In", 0.7434, 0.505, 0.0107], ["O", 0.6299, 0.5572, 0.9103], ["Nd", 0.5574, 0.4242, 0.946], ["O", 0.9619, 0.0436, 0.8024], ["O", 0.1995, 0.6943, 0.5904], ["Nd", 0.6133, 0.0588, 0.7469], ["Nd", 0.2748, 0.0004, 0.5032], ["O", 0.7387, 0.5812, 0.6498], ["Nd", 0.6634, 0.8998, 0.8467], ["Nd", 0.1048, 0.1505, 0.6705], ["Al", 0.3417, 0.0984, 0.5855], ["Nd", 0.1012, 0.6142, 0.6439], ["Nd", 0.5972, 0.1934, 0.6314], ["Nd", 0.8362, 0.1446, 0.8422], ["O", 0.3362, 0.1896, 0.5452], ["O", 0.4755, 0.2476, 0.9548], ["O", 0.5315, 0.0793, 0.6855], ["O", 0.9948, 0.3775, 0.945], ["N", 0.9756, 0.0107, 0.6878], ["O", 0.1918, 0.8127, 0.9053], ["Nd", 0.7375, 0.4011, 0.7677], ["O", 0.4774, 0.3316, 0.6741], ["Nd", 0.2629, 0.1541, 0.8183], ["Nd", 0.3756, 0.8683, 0.7836], ["O", 0.3114, 0.0358, 0.942], ["O", 0.1437, 0.7247, 0.7891], ["Al", 0.5019, 0.4391, 0.5789], ["O", 0.635, 0.1033, 0.8399], ["Nd", 0.0283, 0.3643, 0.8434], ["N", 0.7966, 0.5794, 0.5606], ["O", 0.3842, 0.3992, 0.9012], ["Nd", 0.2268, 0.6763, 0.8472], ["Nd", 0.4056, 0.2637, 0.7352], ["Nd", 0.9775, 0.6288, 0.785], ["Al", 0.2583, 0.3115, 0.5496], ["N", 0.3476, 0.423, 0.5638], ["O", 0.8774, 0.7534, 0.7482], ["Nd", 0.3301, 0.3591, 0.6318], ["Nd", 0.0646, 0.4278, 0.7206], ["Al", 0.0537, 0.8327, 0.9147], ["Nd", 0.3841, 0.6718, 0.6063], ["Nd", 0.8396, 0.2252, 0.687], ["Nd", 0.7562, 0.7248, 0.9426], ["O", 0.7149, 0.9332, 0.7806], ["O", 0.7274, 0.9596, 0.5222], ["N", 0.6695, 0.1536, 0.979], ["N", 0.4568, 0.1308, 0.7797], ["Nd", 0.3107, 0.722, 0.9533], ["Al", 0.3163, 0.5686, 0.704], ["O", 0.7967, 0.9193, 0.9505], ["Nd", 0.6614, 0.6688, 0.5939], ["Nd", 0.7133, 0.5035, 0.5036], ["Nd", 0.8868, 0.967, 0.747], ["Nd", 0.1198, 0.8709, 0.5909], ["Nd", 0.5732, 0.9435, 0.5597], ["Nd", 0.0524, 0.5495, 0.9326], ["O", 0.5101, 0.761, 0.5616], ["Nd", 0.8352, 0.2542, 0.9601], ["O", 0.1372, 0.624, 0.4734], ["O", 0.7588, 0.3058, 0.6227], ["O", 0.2416, 0.9552, 0.819], ["Al", 0.2808, 0.4406, 0.8674], ["Nd", 0.5273, 0.6557, 0.8702], ["Nd", 0.7559, 0.4604, 0.8795], ["N", 0.5232, 0.5391, 0.6149], ["O", 0.1359, 0.1527, 0.472], ["Nd", 0.6752, 0.7807, 0.7478], ["Nd", 0.9069, 0.91, 0.5259], ["N", 0.0108, 0.974, 0.9103], ["N", 0.258, 0.5233, 0.6602], ["O", 0.9577, 0.5072, 0.6675], ["O", 0.7261, 0.3638, 0.7055], ["N", 0.6896, 0.58, 0.7546], ["O", 0.0022, 0.7659, 0.8712], ["Nd", 0.9746, 0.2841, 0.4977], ["Nd", 0.505, 0.337, 0.8415], ["Nd", 0.3362, 0.9561, 0.8849], ["Nd", 0.6005, 0.1401, 0.9124], ["N", 0.4671, 0.9702, 0.5046], ["Nd", 0.8457, 0.6097, 0.7037], ["O", 0.6901, 0.8489, 0.6107], ["Nd", 0.1588, 0.5748, 0.5391], ["O", 0.3052, 0.1586, 0.6288], ["Nd", 0.5161, 0.2495, 0.526], ["Al", 0.3103, 0.479, 0.935], ["O", 0.182, 0.2955, 0.5913], ["Al", 0.4233, 0.7491, 0.7006], ["Nd", 0.5889, 0.4803, 0.6763], ["O", 0.457, 0.6057, 0.7055], ["Nd", 0.0617, 0.944, 0.8386], ["N", 0.426, 0.7992, 0.6519], ["O", 0.2705, 0.1503, 0.7062], ["O", 0.2868, 0.8225, 0.4933], ["O", 0.4695, 0.0503, 0.6023], ["O", 0.5216, 0.9732, 0.9116], ["Nd", 0.4571, 0.7457, 0.4984], ["N", 0.6331, 0.7803, 0.901], ["O", 0.169, 0.3461, 0.5129], ["Al", 0.7256, 0.0977, 0.5166], ["O", 0.6636, 0.1446, 0.56], ["O", 0.1809, 0.0846, 0.875], ["Al", 0.7052, 0.6138, 0.8074], ["O", 0.8722, 0.6067, 0.9127], ["O", 0.8614, 0.1337, 0.5191], ["O", 0.0088, 0.7499, 0.9521], ["O", 0.2694, 0.2975, 0.7794], ["O", 0.9089, 0.4863, 0.7488], ["O", 0.1569, 0.6269, 0.9865], ["O", 0.1304, 0.8605, 0.724], ["O", 0.6514, 0.6365, 0.9903], ["Al", 0.4982, 0.0867, 0.8277], ["O", 0.4789, 0.9464, 0.8301], ["O", 0.9648, 0.5458, 0.507], ["O", 0.6228, 0.7265, 0.8144], ["O", 0.7663, 0.0894, 0.6404], ["O", 0.954, 0.3164, 0.56], ["O", 0.0242, 0.547, 0.8625], ["Al", 0.0718, 0.1104, 0.9059], ["N", 0.3849, 0.38, 0.4763], ["O", 0.2934, 0.7064, 0.7218], ["O", 0.3991, 0.5582, 0.9582], ["N", 0.6247, 0.3265, 0.8906], ["O", 0.5101, 0.3039, 0.5922], ["O", 0.0638, 0.9601, 0.4982], ["N", 0.633, 0.1451, 0.4794], ["O", 0.2056, 0.3238, 0.8633], ["Nd", 0.4735, 0.559, 0.7771], ["O", 0.409, 0.781, 0.9014], ["O", 0.848, 0.3348, 0.8294], ["Nd", 0.8543, 0.4607, 0.6114], ["O", 0.2626, 0.9914, 0.569], ["N", 0.8316, 0.6172, 0.8306], ["O", 0.8247, 0.9643, 0.8658], ["O", 0.7345, 0.8922, 0.6969], ["Al", 0.0785, 0.9065, 0.6812], ["O", 0.9951, 0.1952, 0.8748], ["O", 0.9506, 0.9773, 0.587], ["O", 0.1136, 0.455, 0.7882], ["N", 0.5499, 0.4434, 0.5289], ["O", 0.3088, 0.4832, 0.7433], ["O", 0.1747, 0.9694, 0.6516], ["Nd", 0.8544, 0.9234, 0.6423], ["O", 0.057, 0.4823, 0.5947], ["N", 0.127, 0.1726, 0.9517], ["Nd", 0.5797, 0.9063, 0.6607], ["Al", 0.9236, 0.648, 0.8682], ["O", 0.0808, 0.6302, 0.7194], ["O", 0.6218, 0.655, 0.4829], ["O", 0.7793, 0.1286, 0.7393], ["O", 0.3845, 0.7139, 0.8164], ["O", 0.0084, 0.2626, 0.7116], ["Al", 0.0545, 0.3408, 0.5946], ["O", 0.4818, 0.7934, 0.9705], ["O", 0.7497, 0.4121, 0.9597], ["Al", 0.4036, 0.4744, 0.5174], ["O", 0.353, 0.604, 0.5172], ["Al", 0.8632, 0.9902, 0.9138], ["O", 0.0309, 0.8089, 0.6478], ["Al", 0.1602, 0.7333, 0.7382], ["Nd", 0.346, 0.0237, 0.6702], ["Nd", 0.8567, 0.1698, 0.5873], ["O", 0.5317, 0.3837, 0.772], ["Al", 0.9013, 0.6524, 0.534], ["O", 0.9957, 0.7392, 0.555], ["Al", 0.2527, 0.4334, 0.7866], ["O", 0.8392, 0.7451, 0.5023], ["O", 0.8072, 0.3497, 0.4838], ["Nd", 0.3126, 0.2155, 0.9192], ["N", 0.4124, 0.1589, 0.8632], ["O", 0.811, 0.1257, 0.9144], ["Al", 0.5237, 0.8424, 0.9255], ["N", 0.2309, 0.5511, 0.9002], ["N", 0.3388, 0.4898, 0.8239], ["N", 0.4998, 0.8432, 0.73], ["O", 0.6235, 0.5117, 0.8297], ["O", 0.2282, 0.3984, 0.9637], ["O", 0.9919, 0.2608, 0.6305]]}, "structure_after_r2scan": {"lattice_angstrom": [[12.697, 0.0, 0.0], [0.0, 12.697, 0.0], [0.0, 0.0, 34.996]], "sites_fractional": [["Ga", 0.0524, 0.0254, 0.4564], ["In", 0.2266, 0.266, 0.4615], ["Ga", 0.0054, 0.5468, 0.4562], ["In", 0.2072, 0.7305, 0.449], ["Ga", 0.527, 0.0219, 0.4655], ["In", 0.718, 0.2345, 0.4504], ["Ga", 0.4387, 0.4391, 0.4414], ["In", 0.7215, 0.746, 0.4568], ["Sb", 0.0959, 0.3831, 0.4123], ["Sb", 0.3827, 0.1351, 0.4156], ["Sb", 0.1116, 0.8794, 0.4033], ["Sb", 0.3784, 0.6245, 0.4104], ["Sb", 0.6055, 0.3701, 0.4031], ["Sb", 0.893, 0.1296, 0.4146], ["Sb", 0.6126, 0.8887, 0.4111], ["Sb", 0.8726, 0.6398, 0.4087], ["Ga", 0.9973, 0.2509, 0.3638], ["In", 0.261, 0.0077, 0.3652], ["Ga", 0.9962, 0.7502, 0.3611], ["In", 0.2431, 0.4956, 0.3646], ["Ga", 0.489, 0.2387, 0.3618], ["In", 0.7571, 0.003, 0.3656], ["Ga", 0.5025, 0.7529, 0.3644], ["In", 0.7516, 0.5018, 0.3632], ["Sb", 0.1164, 0.125, 0.3175], ["Sb", 0.3836, 0.375, 0.3175], ["Sb", 0.1164, 0.625, 0.3175], ["Sb", 0.3836, 0.875, 0.3175], ["Sb", 0.6164, 0.125, 0.3175], ["Sb", 0.8836, 0.375, 0.3175], ["Sb", 0.6164, 0.625, 0.3175], ["Sb", 0.8836, 0.875, 0.3175], ["Ga", 0.0, 0.0, 0.2721], ["In", 0.25, 0.25, 0.2721], ["Ga", 0.0, 0.5, 0.2721], ["In", 0.25, 0.75, 0.2721], ["Ga", 0.5, 0.0, 0.2721], ["In", 0.75, 0.25, 0.2721], ["Ga", 0.5, 0.5, 0.2721], ["In", 0.75, 0.75, 0.2721], ["Sb", 0.1164, 0.375, 0.2268], ["Sb", 0.3836, 0.125, 0.2268], ["Sb", 0.1164, 0.875, 0.2268], ["Sb", 0.3836, 0.625, 0.2268], ["Sb", 0.6164, 0.375, 0.2268], ["Sb", 0.8836, 0.125, 0.2268], ["Sb", 0.6164, 0.875, 0.2268], ["Sb", 0.8836, 0.625, 0.2268], ["Ga", 0.0, 0.25, 0.1814], ["In", 0.25, 0.0, 0.1814], ["Ga", 0.0, 0.75, 0.1814], ["In", 0.25, 0.5, 0.1814], ["Ga", 0.5, 0.25, 0.1814], ["In", 0.75, 0.0, 0.1814], ["Ga", 0.5, 0.75, 0.1814], ["In", 0.75, 0.5, 0.1814], ["Sb", 0.1164, 0.125, 0.1361], ["Sb", 0.3836, 0.375, 0.1361], ["Sb", 0.1164, 0.625, 0.1361], ["Sb", 0.3836, 0.875, 0.1361], ["Sb", 0.6164, 0.125, 0.1361], ["Sb", 0.8836, 0.375, 0.1361], ["Sb", 0.6164, 0.625, 0.1361], ["Sb", 0.8836, 0.875, 0.1361], ["Ga", 0.9933, 0.0056, 0.0881], ["In", 0.2585, 0.2434, 0.0893], ["Ga", 0.0022, 0.4938, 0.0903], ["In", 0.2446, 0.763, 0.0905], ["Ga", 0.4971, 0.998, 0.0901], ["In", 0.7526, 0.2456, 0.087], ["Ga", 0.5046, 0.495, 0.0932], ["In", 0.7561, 0.7481, 0.0889], ["Sb", 0.1183, 0.367, 0.045], ["Sb", 0.3743, 0.1068, 0.0406], ["Sb", 0.1183, 0.888, 0.0388], ["Sb", 0.402, 0.6406, 0.0545], ["Sb", 0.5999, 0.3677, 0.0439], ["Sb", 0.8944, 0.1344, 0.0389], ["Sb", 0.6245, 0.8822, 0.0454], ["Sb", 0.8935, 0.6178, 0.042], ["Ga", 0.0846, 0.2985, 0.9719], ["In", 0.1975, 0.0471, 0.9859], ["Ga", 0.0419, 0.7244, 0.0006], ["In", 0.2537, 0.5223, 0.0175], ["Ga", 0.5227, 0.1929, 0.997], ["In", 0.7357, 0.0203, 0.9968], ["Ga", 0.536, 0.7282, 0.0057], ["In", 0.7292, 0.5092, 0.0031], ["O", 0.5862, 0.5428, 0.9053], ["Nd", 0.5381, 0.4058, 0.9412], ["O", 0.9535, 0.0607, 0.8064], ["O", 0.1846, 0.6907, 0.5957], ["Nd", 0.6029, 0.0381, 0.7372], ["Nd", 0.2701, 0.9781, 0.5068], ["O", 0.7237, 0.5627, 0.6461], ["Nd", 0.6596, 0.8983, 0.8427], ["Nd", 0.0805, 0.1384, 0.6764], ["Al", 0.3495, 0.0716, 0.5857], ["Nd", 0.0928, 0.598, 0.6486], ["Nd", 0.5948, 0.1615, 0.6236], ["Nd", 0.8172, 0.1482, 0.8465], ["O", 0.3292, 0.1625, 0.5452], ["O", 0.453, 0.2341, 0.9515], ["O", 0.5194, 0.0595, 0.6783], ["O", 0.9729, 0.376, 0.9521], ["N", 0.9706, 0.9912, 0.6947], ["O", 0.1813, 0.8138, 0.9053], ["Nd", 0.717, 0.3922, 0.7714], ["O", 0.4671, 0.3205, 0.6766], ["Nd", 0.2508, 0.1434, 0.8195], ["Nd", 0.3772, 0.8697, 0.7822], ["O", 0.2938, 0.0372, 0.9391], ["O", 0.137, 0.6972, 0.7894], ["Al", 0.4922, 0.4184, 0.5769], ["O", 0.6239, 0.0916, 0.8402], ["Nd", 0.0118, 0.3585, 0.8424], ["N", 0.776, 0.5622, 0.5588], ["O", 0.3689, 0.3916, 0.8997], ["Nd", 0.2392, 0.6688, 0.8418], ["Nd", 0.4064, 0.26, 0.738], ["Nd", 0.9599, 0.6298, 0.7801], ["Al", 0.2434, 0.2816, 0.5528], ["N", 0.3412, 0.387, 0.5646], ["O", 0.8547, 0.7149, 0.7387], ["Nd", 0.3248, 0.3415, 0.6332], ["Nd", 0.0453, 0.4124, 0.7244], ["Al", 0.0418, 0.825, 0.9135], ["Nd", 0.3696, 0.6492, 0.6053], ["Nd", 0.8228, 0.2437, 0.6837], ["Nd", 0.7534, 0.7365, 0.9403], ["O", 0.7183, 0.9348, 0.7765], ["O", 0.74, 0.9483, 0.5192], ["N", 0.6538, 0.1573, 0.9756], ["N", 0.4502, 0.0957, 0.7721], ["Nd", 0.2923, 0.7037, 0.944], ["Al", 0.3122, 0.5448, 0.7036], ["O", 0.7896, 0.918, 0.9507], ["Nd", 0.6471, 0.6519, 0.5953], ["Nd", 0.6821, 0.5019, 0.5033], ["Nd", 0.8716, 0.0216, 0.7504], ["Nd", 0.1191, 0.8679, 0.6013], ["Nd", 0.5843, 0.9202, 0.5558], ["Nd", 0.0336, 0.5411, 0.9334], ["O", 0.5027, 0.7444, 0.5629], ["Nd", 0.8165, 0.256, 0.9536], ["O", 0.1206, 0.6149, 0.4758], ["O", 0.7536, 0.2958, 0.6219], ["O", 0.233, 0.9459, 0.82], ["Al", 0.2622, 0.4395, 0.8673], ["Nd", 0.5253, 0.662, 0.8636], ["Nd", 0.7301, 0.4608, 0.8783], ["N", 0.508, 0.5184, 0.613], ["O", 0.1717, 0.1028, 0.4684], ["Nd", 0.6776, 0.7795, 0.745], ["Nd", 0.906, 0.8779, 0.531], ["N", 0.9977, 0.9683, 0.909], ["N", 0.2521, 0.5042, 0.6592], ["O", 0.9474, 0.4811, 0.6682], ["O", 0.7263, 0.386, 0.7054], ["N", 0.6679, 0.5721, 0.7539], ["O", 0.9903, 0.758, 0.8704], ["Nd", 0.9451, 0.309, 0.5043], ["Nd", 0.4767, 0.3323, 0.8421], ["Nd", 0.3231, 0.9497, 0.8842], ["Nd", 0.5789, 0.1318, 0.9099], ["N", 0.4615, 0.9387, 0.5032], ["Nd", 0.8144, 0.5639, 0.7038], ["O", 0.6819, 0.8342, 0.61], ["Nd", 0.1315, 0.588, 0.5438], ["O", 0.3299, 0.1437, 0.6277], ["Nd", 0.4883, 0.2462, 0.5209], ["Al", 0.2897, 0.4619, 0.9349], ["O", 0.1715, 0.2757, 0.5964], ["Al", 0.4187, 0.7285, 0.701], ["Nd", 0.5725, 0.4669, 0.6735], ["O", 0.4536, 0.5825, 0.7058], ["Nd", 0.0487, 0.9454, 0.841], ["N", 0.4215, 0.764, 0.6511], ["O", 0.2513, 0.174, 0.7044], ["O", 0.2683, 0.8026, 0.4968], ["O", 0.4798, 0.0205, 0.5963], ["O", 0.4972, 0.9669, 0.9119], ["Nd", 0.4388, 0.7305, 0.5029], ["N", 0.626, 0.782, 0.8979], ["O", 0.1503, 0.3015, 0.5158], ["Al", 0.7264, 0.0873, 0.5192], ["O", 0.6769, 0.1051, 0.567], ["O", 0.1582, 0.085, 0.8736], ["Al", 0.7006, 0.6125, 0.8044], ["O", 0.8541, 0.6035, 0.9117], ["O", 0.8497, 0.1526, 0.5209], ["O", 0.9949, 0.7419, 0.9507], ["O", 0.2991, 0.2901, 0.7885], ["O", 0.9002, 0.4728, 0.7535], ["O", 0.149, 0.6274, 0.9842], ["O", 0.144, 0.8402, 0.7271], ["O", 0.6508, 0.652, 0.9863], ["Al", 0.4897, 0.0759, 0.8235], ["O", 0.4728, 0.9363, 0.8305], ["O", 0.9519, 0.5164, 0.5059], ["O", 0.6295, 0.7321, 0.8111], ["O", 0.7739, 0.0893, 0.6445], ["O", 0.9395, 0.3174, 0.5673], ["O", 0.0061, 0.5254, 0.8671], ["Al", 0.0532, 0.1077, 0.9075], ["N", 0.3624, 0.367, 0.4784], ["O", 0.2933, 0.6799, 0.7228], ["O", 0.3645, 0.5287, 0.9678], ["N", 0.6086, 0.3139, 0.8876], ["O", 0.521, 0.2839, 0.5859], ["O", 0.0426, 0.9469, 0.5], ["N", 0.6213, 0.1338, 0.4854], ["O", 0.1889, 0.3211, 0.8634], ["Nd", 0.4718, 0.5524, 0.7744], ["O", 0.3951, 0.772, 0.8939], ["O", 0.8253, 0.3306, 0.8298], ["Nd", 0.8437, 0.4511, 0.6091], ["O", 0.2587, 0.9709, 0.5731], ["N", 0.8269, 0.6096, 0.8278], ["O", 0.8171, 0.9574, 0.8639], ["O", 0.7062, 0.8986, 0.6946], ["Al", 0.0758, 0.89, 0.6881], ["O", 0.9698, 0.2014, 0.8822], ["O", 0.9454, 0.9535, 0.5913], ["O", 0.1109, 0.4166, 0.7874], ["N", 0.5253, 0.439, 0.5256], ["O", 0.3099, 0.4577, 0.7429], ["O", 0.1686, 0.9651, 0.6581], ["Nd", 0.8425, 0.9209, 0.6491], ["O", 0.0508, 0.4747, 0.5967], ["N", 0.1094, 0.1625, 0.9533], ["Nd", 0.5552, 0.8861, 0.6552], ["Al", 0.9137, 0.6372, 0.8673], ["O", 0.0844, 0.6066, 0.7197], ["O", 0.6017, 0.6558, 0.4807], ["O", 0.7503, 0.1493, 0.7365], ["O", 0.392, 0.7054, 0.8099], ["O", 0.9843, 0.2431, 0.7163], ["Al", 0.0477, 0.3327, 0.5998], ["O", 0.4593, 0.7781, 0.9647], ["O", 0.7296, 0.4136, 0.9524], ["Al", 0.3749, 0.4614, 0.5205], ["O", 0.3268, 0.591, 0.5266], ["Al", 0.85, 0.9843, 0.9119], ["O", 0.0348, 0.7929, 0.6539], ["Al", 0.1631, 0.7092, 0.7393], ["Nd", 0.3321, 0.0379, 0.6779], ["Nd", 0.8563, 0.1589, 0.5891], ["O", 0.5273, 0.3663, 0.7754], ["Al", 0.8838, 0.6261, 0.5314], ["O", 0.9861, 0.7043, 0.552], ["Al", 0.2507, 0.4196, 0.7873], ["O", 0.8277, 0.7253, 0.5018], ["O", 0.7806, 0.3561, 0.4846], ["Nd", 0.2867, 0.213, 0.9175], ["N", 0.3996, 0.1514, 0.8582], ["O", 0.7872, 0.115, 0.9125], ["Al", 0.5082, 0.8338, 0.9213], ["N", 0.2231, 0.5524, 0.9015], ["N", 0.322, 0.494, 0.8247], ["N", 0.4927, 0.8299, 0.7282], ["O", 0.6145, 0.5151, 0.8271], ["O", 0.2079, 0.3668, 0.9538], ["O", 0.9841, 0.2461, 0.6345]]}, "definitions": "The barrier for holes is the channel's valence edge less the insulator's, and that for electrons is the insulator's conduction edge less the channel's. By our own rule, the glass's valence edge passes over one filled level for every 20 anions, which in oxides usually puts it 0.2 to 0.7 eV under the highest, and with nitrogen can put it further. Its conduction edge passes over up to as many empty levels that are spread over fewer than ten atoms.", "notes_on_the_results": {"caveats": ["The channel has next to no gap in this calculation, and any that the real one has would lower the barrier for electrons."]}, "run_times": ["r²SCAN and HSE06 on the channel's crystal in our DFT code (8 atoms): 296 s on 16 vCPUs (Intel Xeon).", "melt, quench and vibrations of the glass with PET-MAD, 6 runs (104 atoms): 889 to 1,628 s each on 4 vCPUs (Intel Xeon).", "r²SCAN relaxation of the glass in our DFT code, 6 runs (104 atoms): 188 to 490 s each on 16 vCPUs (AMD EPYC).", "levels of the glass in our DFT code, once with HSE06 and twice with dielectric-dependent PBE0, 6 runs (104 atoms): 251 to 477 s each on 16 vCPUs (AMD EPYC).", "melt and quench of the insulator on the channel with PET-MAD, 10 runs (264 atoms): 1,283 to 1,765 s each on 16 vCPUs (AMD EPYC).", "r²SCAN relaxation of the stack in our DFT code, 10 runs (264 atoms): 580 to 1,126 s each on 16 vCPUs (AMD EPYC, Intel Xeon)."]}